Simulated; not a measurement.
{"formula": "Fr2AgScCl6", "space_group": "Fm-3m", "property": "refractive index and optical absorption", "method": {"name": "r²SCAN+rVV10 by independent particles, moved to HSE06's gap, without excitons, local fields, phonons or spin–orbit coupling", "program": "dft", "known_error": "In our tests on 54 crystals with direct gaps over 1.2 eV, it missed the refractive index measured below the gap by 3% on average, while Abbe numbers were about a quarter too high, and absorption near the edge was often only half the measured."}, "notes": ["The onsets rest on HSE06's gap, which is too narrow in such halides, and leave out excitons, which lower a real edge and so take back part of that error. In our tests on five, that gap lay from 1.5 eV under the measured edge of absorption to 0.3 above it.", "The remaining notes are on the crystal's structure and ground state.", "Nearly all the compounds of Fr from which the hull is built are copies of like elements' compounds, so a missing competing phase is likelier than usual.", "r²SCAN+rVV10 puts Cu's and Ag's filled d levels too high, so such a compound's gap is typically 1 to 2 eV too narrow, and can close."], "structure": {"cell": {"a": 10.437}, "sites": [["Fr", "8c", 0.25, 0.25, 0.25], ["Ag", "4a", 0, 0, 0], ["Sc", "4b", 0.5, 0.5, 0.5], ["Cl", "24e", 0.2611, 0, 0]], "relaxed_in": "r²SCAN+rVV10", "starting_structure": "a guess, made by putting other elements into another crystal's structure, with its cell estimated from like compounds, by learned potentials and a fit to DFT's volumes"}, "values": {"refractive_index_at_long_wavelengths": 1.82, "electronic_permittivity": 3.3, "refractive_index_at_589_nm": 1.85, "abbe_number": 35, "onset_of_direct_absorption_at_1_per_μm_eV": 4.95, "onset_above_band_gap_eV": 0.04, "onset_of_direct_absorption_at_10_per_μm_eV": 5.04, "direct_absorption_at_589_nm_per_μm": 0, "efficiency_of_an_ideal_solar_cell_0.5_μm_thick_by_direct_absorption_percent": 0.0}, "ground_state": {"method": "r²SCAN+rVV10", "program": "dft", "energy_above_hull_meV_per_atom": 0, "magnetic_order": "none"}, "notes_on_the_results": {"notes": ["Every transition is moved up by 1.31 eV, which makes the least direct gap 4.95 eV, as in HSE06. The band gap in HSE06 is 4.92 eV, and without phonons nothing is absorbed between the two.", "The transition across r²SCAN+rVV10's least direct gap, at L, is weak: its Kane energy 2|p|²/m is 0.26 eV, as a mean over polarisations. That is summed over the 2 transitions within about 0.03 eV of the lowest. The first transition at that point whose mean Kane energy is 1 eV or more lies 1.36 eV higher. But absorption is strong just above that gap, so the transition across the least direct gap doesn't describe the edge.", "Up to 12 eV, the mean ε₂, smoothed by 0.1 eV, has peaks of 0.62 at 5.1 eV, 5.9 at 6.5 eV, 1.8 at 8.3 eV and 4.1 at 11.3 eV."]}, "run_times": {"this_property": ["HSE06 single point with band energies (10 atoms, 16 k-points, bands at 2 k-points): 9 s on 16 vCPUs (Intel Xeon).", "r²SCAN+rVV10 single point with independent-particle optics, 2 runs (10 atoms, 4×4×4 k-mesh): 22 s (1 k-point for the optics, 30 empty bands) and 97 s (56 empty bands, k·p interpolation between the k-points) on 4 vCPUs (Intel Xeon).", "Together these used 10 vCPU-minutes."]}}